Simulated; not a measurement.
{"formula": "Ba3SeS2", "space_group": "P-3m1", "property": "Seebeck coefficient against doping and temperature", "of": {"carriers": "electrons"}, "method": {"name": "Boltzmann equation at a constant relaxation time, on HSE06's bands with spin–orbit coupling, as our own script fitted them to its levels and r²SCAN's", "program": "The DFT code and BoltzTraP2 26.3.1", "known_error": "In our only tests with gaps over 1 eV in r²SCAN, on three oxides and TiCoSb, whose gaps reach 2.2 eV, it fell short of all 14 measured coefficients, typically by a third. Our checks add no k-points between the lines that a note describes, so a value can occasionally be off by several times what they show, above all where many bands cross near an edge, as in a supercell."}, "notes": ["Each mass is that of one parabolic band with as many electrons and the same conductivity or Seebeck coefficient.", "The values without an axis are for grains of all orientations side by side.", "While one sign of carrier conducts, the coefficient depends on how the relaxation time changes with energy, and not on its length. The second set of values has scattering in proportion to the density of states, which in doped crystals missed measurements by more, nearly always falling short, and sometimes had the wrong sign.", "The highest power factor is sought among the dopings of 10¹⁷ to 10²¹ per cm³ that give the coefficient the carriers' own sign, and leave the Fermi level within 0.5 eV of the gap.", "Doping only moves the Fermi level in the static crystal's bands, which is crude at 10²¹ per cm³. Phonon drag and polarons are left out, and whether the crystal can be so doped or so heated isn't calculated.", "The remaining notes are on the crystal's structure and ground state.", "The gap in r²SCAN+rVV10 is typically 20 to 30% too narrow, by our tests."], "values": {"net_doping_per_cm3": [1e+18, 1e+19, 1e+20, 1e+21], "seebeck_coefficient_microvolt_per_K": {"300 K": [-498, -302, -126, -32], "600 K": [-588, -391, -201, -62], "900 K": [-641, -443, -250, -90]}, "seebeck_coefficient_with_scattering_by_density_of_states_microvolt_per_K": {"300 K": [-455, -260, -94, -19], "600 K": [-543, -346, -160, -39], "900 K": [-594, -397, -206, -59]}, "seebeck_coefficient_by_axis_microvolt_per_K": {"a": {"300 K": [-498, -302, -126, -32], "600 K": [-588, -391, -201, -62], "900 K": [-641, -443, -250, -91]}, "c": {"300 K": [-498, -303, -126, -31], "600 K": [-588, -390, -201, -62], "900 K": [-640, -443, -249, -87]}}, "conductivity_over_relaxation_time_1e18_per_ohm_m_s": {"300 K": [0.066, 0.65, 6.5, 61], "600 K": [0.064, 0.64, 6.4, 60], "900 K": [0.063, 0.63, 6.3, 60]}, "conductivity_over_relaxation_time_by_axis_1e18_per_ohm_m_s": {"a": {"300 K": [0.066, 0.66, 6.5, 61], "600 K": [0.065, 0.65, 6.4, 61], "900 K": [0.063, 0.63, 6.3, 60]}, "c": {"300 K": [0.065, 0.65, 6.5, 60], "600 K": [0.064, 0.64, 6.4, 60], "900 K": [0.063, 0.63, 6.2, 59]}}, "fermi_level_above_the_conduction_band_bottom_eV": {"300 K": [-0.08, -0.02, 0.07, 0.34], "600 K": [-0.22, -0.1, 0.04, 0.33], "900 K": [-0.39, -0.2, -0.01, 0.32]}, "conductivity_mass_in_electron_masses": {"300 K": [0.43, 0.43, 0.43, 0.46], "600 K": [0.44, 0.44, 0.44, 0.47], "900 K": [0.45, 0.45, 0.45, 0.47]}, "seebeck_mass_in_electron_masses": {"300 K": [1.0, 1.0, 1.0, 1.1], "600 K": [1.0, 1.0, 1.0, 1.1], "900 K": [1.0, 1.0, 1.0, 1.1]}, "highest_power_factor_over_relaxation_time_1e10_W_per_m_K2_s": {"300 K": 10, "600 K": 29, "900 K": 52}, "doping_at_that_power_factor_per_cm3": {"300 K": 9e+19, "600 K": 3e+20, "900 K": 5e+20}, "seebeck_coefficient_at_that_power_factor_microvolt_per_K": {"300 K": -134, "600 K": -132, "900 K": -135}, "gap_of_these_bands_eV": 2.82}, "structure": {"cell": {"a": 4.569, "c": 11.198}, "sites": [["Ba", "1a", 0, 0, 0], ["Ba", "2d", "1/3", "2/3", 0.3261], ["Se", "1b", 0, 0, 0.5], ["S", "2d", "1/3", "2/3", 0.8369]], "relaxed_in": "r²SCAN+rVV10", "starting_structure": "a calculated one from the Open Quantum Materials Database"}, "ground_state": {"method": "r²SCAN+rVV10", "program": "dft", "energy_above_hull_meV_per_atom": 4, "magnetic_order": "none"}, "notes_on_the_results": {"notes": ["The bands are r²SCAN's, corrected by a fit to HSE06's own levels at 50 k-points. Near the edges the fit misses a point that is left out of it by about 1 meV, on average.", "The bands have a gap of 2.82 eV, against a gap of 2.33 eV in r²SCAN with spin–orbit coupling.", "Within 0.3 eV of their bottom, the conduction bands have minima at M (3 valleys). Valleys with a barrier of under 15 meV between them count as one. Where two bands cross, the interpolation can make the crossing look like a valley.", "The sums count the calculated bands' states within 1.2 eV of the band edges, with BoltzTraP2's limit on the Fermi function's argument (fd._FD_XMAX) set to 60. For the second set, our script finds the mean squared velocity at each energy in bins of 0.005 meV, on up to eight randomly shifted k-meshes.", "BoltzTraP2 interpolated the bands from 512 k-points that symmetry leaves distinct, and misses further points near the edges by about 1 meV. The crystal's lattice planes lie up to 11.2 Å apart, so each k-point near a band edge was put on a line of 12 across the zone, at right angles to those planes. As a check, the sums were repeated with lines of half as many, and with a Fourier series that is smoother from one line to the next, each time with other random shifts. That changes the given tables of Seebeck coefficients and conductivities by 4% or less, with a coefficient's size taken as at least 86 μV/K and at most 500."]}, "run_times": {"this_property": ["r²SCAN single point, 2 runs (6 atoms): 6 s (50 k-points) and 9 s (243 k-points) on 4 vCPUs (AMD EPYC).", "r²SCAN single point with band energies, 2 runs (6 atoms, 50 k-points): 7 s (bands at 20 k-points) and 13 s (bands at 52 k-points) on 4 vCPUs (AMD EPYC).", "r²SCAN+SOC single point with band energies, 3 runs (6 atoms, 50 k-points): from 9 s (bands at 31 k-points) to 22 s (bands at 128 k-points) on 16 vCPUs (AMD EPYC), summing to 47 s.", "r²SCAN+SOC single point with band energies (6 atoms, 50 k-points, bands at 7 k-points): 14 s on 4 vCPUs (AMD EPYC).", "Gaussian-process model of a hybrid's correction to the bands, 3 runs: 2 s each on 4 vCPUs (AMD EPYC), summing to 6 s.", "HSE06+SOC single point with band energies, 2 runs (6 atoms, 36 k-points, light settings): 83 s (bands at 19 k-points) and 1.7 min (bands at 24 k-points) on 16 vCPUs (AMD EPYC).", "r²SCAN+SOC single point with band energies, 2 runs (6 atoms, 50 k-points): 22 s (bands at 161 k-points) and 23 s (bands at 162 k-points) on 16 vCPUs (Intel Xeon).", "BoltzTraP2, band interpolation and Boltzmann transport, 3 runs (6 atoms, 9 bands): from 9 s (512 irreducible k-points) to 12 s (383 irreducible k-points) on 4 vCPUs (AMD EPYC), summing to 32 s.", "BoltzTraP2, band interpolation and search for valleys (6 atoms, 9 bands, 195 irreducible k-points): 2 s on 4 vCPUs (AMD EPYC).", "Together these used 80 vCPU-minutes."]}}